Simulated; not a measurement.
{"formula": "Ca4AuBiO", "space_group": "I4mm", "property": "optical response and colour of a metal", "method": {"name": "r²SCAN+rVV10", "program": "dft", "known_error": "In our tests on 21 metals, its reflectance near 633 nm missed the measured one by 4 percentage points in the median, but by 19 to 28 in copper, TiN and AuAl₂, and in an earlier test by 38 in VN."}, "notes": ["The spectrum is that of independent particles, without local fields or spin–orbit coupling. The free electrons' damping isn't calculated, but taken as 0.1 eV. The transitions between bands are smeared by 0.1 eV, and their lifetimes, which would smooth peaks and dips, are left out.", "A reflectance is a flat surface's at normal incidence, and the colour is that of its mirror reflection in daylight. They and ε are means over polarisations. The film is free-standing and has that mean ε, and the sunlight is AM1.5G. The sphere is far smaller than the wavelength, and a value for a range is a mean over photon energy. The dip is the lowest clear local minimum from 390 to 750 nm, and its place is only rough.", "The lowest plasmon is taken as the first energy at which ε₁ rises through zero with an ε₂ under 2, or under 5 if that zero is sharp. The strongest peak of energy loss can lie far higher."], "values": {"unscreened_plasma_energy_of_free_electrons_eV": 2.19, "least_unscreened_plasma_energy_over_polarisations_eV": 2.11, "polarisation_of_plasmon_and_onset": "none, as they are those of the mean ε", "lowest_plasmon_eV": 1.51, "interband_onset_eV": null, "width_of_clear_window_above_plasmon_eV": 0.0, "reflectance_percent": {"450 nm": 40, "550 nm": 30, "633 nm": 22, "650 nm": 21}, "permittivity_at_633_nm": {"ε1": 6.2, "ε2": 3.4}, "dip_in_reflectance": {"wavelength_nm": 750, "reflectance_percent": 11}, "interband_ε2": {"0.5 eV": 18, "0.75 eV": 21, "1 eV": 18, "1.25 eV": 8.1, "1.5 eV": 2.7, "2 eV": 3.3, "3 eV": 8.0, "5 eV": 7.4}, "colour_CIELAB": {"L*": 60, "a*": -1, "b*": -14, "C*": 14}, "sunlight_absorbed_by_an_opaque_piece_percent": 64, "daylight_through_a_10_nm_film_percent": 57, "width_of_hyperbolic_range_eV": 0.0, "absorption_of_a_small_sphere_in_water_um2_per_um3": {"400 to 700 nm": 12, "700 to 1350 nm": 15}, "mean_interband_ε2_from_800_to_2500_nm": 14}, "structure": {"cell": {"a": 4.644, "c": 16.215}, "sites": [["Ca", "2a", 0, 0, 0], ["Ca", "2a", 0, 0, 0.3478], ["Ca", "4b", 0, 0.5, 0.1569], ["Au", "2a", 0, 0, 0.5294], ["Bi", "2a", 0, 0, 0.7993], ["O", "2a", 0, 0, 0.1445]], "relaxed_in": "r²SCAN+rVV10", "starting_structure": "a calculated one from the Alexandria database"}, "ground_state": {"method": "r²SCAN+rVV10", "program": "dft", "energy_above_hull_meV_per_atom": 91, "magnetic_order": "none"}, "notes_on_the_results": {"notes": ["The free electrons' plasma energy is 2.19 eV (2.2 across c and 2.1 along c). The mean ε₁ first rises through zero at 0.48 eV, but with an ε₂ of 22 that is too damped to count as a plasmon. The lowest zero that is sharp, or has little loss, is the plasmon at 1.51 eV. By axis, the lowest plasmons are: none under 8 eV (a zero at 1.53 eV is too damped) across c and 1.48 eV (a zero at 0.40 eV is too damped) along c.", "Up to 8 eV, the mean ε₂ of the transitions between bands has local peaks of 21 at 0.8 eV, 15 at 2.8 eV and 8.6 at 4.8 eV. It is already over 1 at 0.3 eV, the lowest energy that is looked at, so no onset is given. It is over 1 at the plasmon, so no clear window, in which it would stay under 1, opens there.", "At 633 nm, by axis, ε is 5.8 + 1.3i across c and 7.0 + 7.5i along c. Depending on the polarisation, it reflects 18% across c and 32% along c, a contrast of 14 points.", "Between 0.5 and 5 eV, a small sphere of it in water absorbs with its most prominent peak at 1.41 eV, where its cross-section for each volume is 32 μm² per μm³ and ε is −1.8 + 3.8i for the polarisation that absorbs most. By 5 eV that cross-section has risen further, to 55. The sphere's plasmon needs ε₁ near −3.5 and a small ε₂.", "From 0.41 eV to 1.07 eV, ε₁ is negative for one polarisation and positive for another, and that is the widest of several such stretches. But to count as hyperbolic it has to be larger in size than ε₂ in both, and no such range is 0.05 eV wide. Within that stretch it comes nearest at 0.94 eV, where ε is −4.7 + 20i across c and 5.6 + 22i along c.", "The remaining notes are on the crystal's structure and ground state.", "Spin–orbit coupling takes the ground state's density of states at the Fermi level from 0.24 to 0.30 per eV per atom."]}, "run_times": {"this_property": ["r²SCAN+rVV10 single point with independent-particle optics (7 atoms, 400 k-points, 200-point k-mesh for the optics, 110 bands, k·p interpolation between the k-points): 91 s on 4 vCPUs (Intel Xeon)."]}}